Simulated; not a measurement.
{"formula": "La3Zn3Ge2SbO14", "space_group": "P321", "property": "quasiparticle band gap", "method": {"name": "G₀W₀ from r²SCAN with the DFT code's correction for the incomplete basis and the self-energy's off-diagonal terms, without phonons or spin–orbit coupling, but for the values that name the coupling", "program": "The DFT code, with the basis correction and the off-diagonal terms from", "known_error": "In our tests on 3 compounds of La or Th, G₀W₀ from r²SCAN with the basis correction and the off-diagonal terms missed 3 measured band gaps by 0.4 eV on average (by 7% in the median) and by 0.6 at worst, and was always too wide. Spin–orbit coupling was included in those tests."}, "notes": ["For the gap with spin–orbit coupling, each band edge is moved as the coupling moves it in r²SCAN.", "Excitons absorb light below this gap: by some tens of meV in a covalent semiconductor, by up to several tenths of an eV in an oxide, and by 1 to 4 eV where molecular ions or separate groups, such as NO₂⁻ or VO₄³⁻, hold them.", "Coordinates of k are in the reciprocal axes of the conventional cell."], "caution": "Some of these results are doubtful; see the notes after them.", "structure": {"cell": {"a": 8.328, "c": 5.238}, "sites": [["La", "3e", 0.4213, 0, 0], ["Zn", "3f", 0.7633, 0, 0.5], ["Ge", "2d", "1/3", "2/3", 0.5502], ["Sb", "1a", 0, 0, 0], ["O", "2d", "1/3", "2/3", 0.2169], ["O", "6g", 0.0837, 0.2238, 0.2192], ["O", "6g", 0.1516, 0.6811, 0.6994]], "relaxed_in": "r²SCAN", "starting_structure": "a measured one from the Crystallography Open Database"}, "values": {"band_gap_eV": 5.51, "gap_type": "indirect, but nearly direct", "valence_top_at": "L", "conduction_bottom_at": "Γ", "least_direct_gap_eV": 5.56, "least_direct_gap_at": "Γ", "numerical_error_eV": 0.26, "quasiparticle_weight_at_valence_top": 0.78, "quasiparticle_weight_at_conduction_bottom": 0.84, "gap_between_the_same_states_in_r²SCAN_eV": 3.57, "gap_between_the_same_states_with_bare_exchange_eV": 13.8, "band_gap_with_spin_orbit_eV": 5.51, "least_direct_gap_with_spin_orbit_eV": 5.56}, "ground_state": {"method": "r²SCAN", "program": "dft", "energy_above_hull_meV_per_atom": 3, "band_gap_eV": 3.55, "band_gap_with_spin_orbit_eV": 3.55, "magnetic_order": "none"}, "notes_on_the_results": {"notes": ["Other k-points, in another valley or along a flat band, lie so near an edge in energy that whether the gap is direct is too close to tell.", "In r²SCAN the valence-band top is at a point near k = (0.29, 0.35, 0.5), where G₀W₀'s band is too near its own top to tell which is higher.", "On 18 k-points, with the screening and the empty bands cut off at 100 eV, G₀W₀'s gap is an unconverged 5.22 eV between the two states that form the edges with the basis correction, but before the bands mix. Extrapolating the mesh, from 9 and 18 points, changes that by −0.01 eV. The DFT code's own correction for the incomplete basis, taken from two further runs on that finer mesh, one without it and one with it and with the program's own choice of bands and screening cutoff, changes it by +0.43 eV. The self-energy's off-diagonal terms, which let the bands mix, are from one more run on that mesh, with more bands, and change the gap by −0.14 eV. An edge lies between the mesh's points, where the correction is interpolated. The numerical error is about ±0.26 eV, mostly from the basis. The basis's share of that error isn't measured for this crystal, but is taken as 40% of the correction, and at least 0.25 eV. That of the mixing is taken as 1% of the gap.", "r²SCAN can mix the empty f levels of La with the d levels, which the off-diagonal terms can undo.", "The weights Z, the gaps between the same states and any remark on the bands' order are for the states before they mix.", "The compact d and f levels of La and Zn converge very slowly with the basis in GW, so where they form a band edge, the gap rests on the DFT code's correction for that basis, and may be off by a few tenths of an eV. Its accuracy isn't established for Zn, where the error may be larger.", "Spin–orbit coupling changes r²SCAN's gap by under 0.02 eV.", "The quasiparticle equation is linearised, but for the off-diagonal terms' effect, which is the difference between its roots with and without them. The weights Z are from the runs without the basis correction.", "The DFT code gives the quasiparticle levels and their correction for the basis, and our own scripts extrapolate them in k-points and interpolate them onto a denser mesh of k-points.", "The remaining notes are on the crystal's structure and ground state.", "The crystal's relaxation began in space group C2 with 23 atoms in the primitive cell, and ended within 0.03 Å of the higher symmetry of space group P321."]}, "run_times": {"this_property": ["G₀W₀@r²SCAN quasiparticle energies with their ground state (23 atoms, 9 k-points, 812 bands, 100 eV screening cutoff): 67 s on 4 vCPUs (Intel Xeon).", "G₀W₀@r²SCAN quasiparticle energies with their ground state (23 atoms, 18 k-points, 812 bands, 100 eV screening cutoff): 83 s on 16 vCPUs (Intel Xeon).", "r²SCAN single point with band energies, 2 runs (23 atoms, 32 k-points): 16 s (bands at 8 k-points) and 21 s (bands at 2 k-points) on 4 vCPUs (Intel Xeon).", "G₀W₀@r²SCAN quasiparticle energies without the basis correction, with their ground state (23 atoms, 18 k-points, 812 bands, 100 eV screening cutoff): 3.3 min on 4 vCPUs (Intel Xeon).", "G₀W₀@r²SCAN quasiparticle energies with the basis correction, with their ground state (23 atoms, 18 k-points, 550 bands, 100 eV screening cutoff): 3.7 min on 4 vCPUs (Intel Xeon).", "G₀W₀@r²SCAN quasiparticle energies with the basis correction and off-diagonal terms, with their ground state (23 atoms, 18 k-points, 708 bands, 100 eV screening cutoff): 19 min on 4 vCPUs (Intel Xeon).", "r²SCAN+SOC single point with band energies (23 atoms, 32 k-points, with a search for the band edges over many further k-points): 55 s on 16 vCPUs (Intel Xeon).", "Together these used 2.5 vCPU-hours."]}}